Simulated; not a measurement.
{"formula": "Cu2HgSnTeSe3", "space_group": "Cm", "property": "band gap", "method": {"name": "HSE06, without phonons or spin–orbit coupling, but for the values that name the coupling", "program": "dft", "known_error": "In our tests on 80 compounds of Cu or Ag, HSE06 missed the measured gap by 0.35 eV on average, and was usually too narrow."}, "notes": ["The change that spin–orbit coupling makes to the gap is from HSE06 made self-consistent with it.", "The remaining notes are on the crystal's structure and ground state.", "r²SCAN+rVV10 puts Cu's and Ag's filled d levels too high, so such a compound's gap is typically 0.6 to 1.1 eV too narrow, and can close."], "caution": "Some of these results are doubtful; see the notes after them.", "structure": {"cell": {"a": 8.397, "b": 8.381, "c": 7.146, "beta": 125.48}, "sites": [["Cu", "4b", 0, 0.2364, 0], ["Hg", "2a", 0.4911, 0, 0.4811], ["Sn", "2a", 0.9775, 0, 0.482], ["Te", "2a", 0.381, 0, 0.7807], ["Se", "2a", 0.8841, 0, 0.7686], ["Se", "4b", 0.3507, 0.2574, 0.2053]], "relaxed_in": "r²SCAN+rVV10", "starting_structure": "a calculated one from the Open Quantum Materials Database"}, "values": {"band_gap_eV": 0.29, "gap_type": "direct", "valence_top_at": "Γ", "conduction_bottom_at": "Γ", "least_direct_gap_eV": 0.29, "band_gap_with_spin_orbit_eV": 0.19, "least_direct_gap_with_spin_orbit_eV": 0.19}, "ground_state": {"method": "r²SCAN+rVV10", "program": "dft", "energy_above_hull_meV_per_atom": 30, "band_gap_eV": 0.0, "band_gap_with_spin_orbit_eV": 0.0, "magnetic_order": "none"}, "notes_on_the_results": {"notes": ["In so narrow a gap the coupling may have inverted the bands, which this calculation doesn't check."]}, "run_times": {"this_property": ["HSE06 single point with band energies, 7 runs (8 atoms): from 65 s (45 k-points, bands at 5 k-points) to 2.4 min (75 k-points, bands at 5 k-points) on 16 vCPUs (AMD EPYC), summing to 12 min.", "HSE06 single point, 2 runs (8 atoms): 68 s (45 k-points) and 87 s (75 k-points) on 16 vCPUs (AMD EPYC).", "HSE06+SOC single point with band energies, 4 runs (8 atoms, 45 k-points): from 4.0 min (bands at 2 k-points) to 5.3 min (bands at 5 k-points) on 32 vCPUs (AMD EPYC), summing to 19 min.", "Together these used 14 vCPU-hours."]}}